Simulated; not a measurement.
{"material": "amorphous CaHfO₃ on GaN", "family": "amorphous insulators on GaN and silicon carbide", "design": {"channel": "GaN", "host": "Hf", "guest": "Ca", "share": 0.5, "nitrogen": 0}, "what": "one cell of amorphous CaHfO₃", "formula": "Ca21Hf21O63", "method": "Quenched from the melt with the learned potential PET-MAD, which also gave the vibrations, and relaxed with its cell in r²SCAN (our DFT code). The gap with vibrations is from one snapshot, so its difference from the gap at rest is noisy. A gap is at Γ. It passes over one filled level for every 20 anions, and up to as many empty ones that are spread over fewer than ten atoms. The optical permittivity is from r²SCAN in VASP.", "check_against_measurements": {"summary": "Barriers for holes were compared with 18 photoemission values from three groups, mostly of simple oxides on GaN. A change of insulator within one group's values was 0.63 eV off, against 1.03 eV for predicting no change, but among the metal oxides alone it was hardly better than predicting no change. Barriers for electrons failed the same check (1.6 eV off, no better than no change), and oxynitrides, the interface's own dipole and the other properties are unchecked.", "properties": {"barrier for holes": {"bar": "missed, with an error in a change of 0.63 eV, where 0.5 was allowed and predicting no change gives 1.03", "least_change_taken_as_resolved": "0.65 eV"}}, "failed": {"barrier for electrons": "an error in a change of 1.63 eV, against a bar of 0.50 and 1.60 for predicting no change"}}, "known_limit": "Against 12 measured cases on GaN and SiC, ten of this method's conduction edges were within about 0.8 eV, as often high as low. MgO's was about 3 eV too low, and that of an oxide of Al and Ti 1.5 eV too high. So a change in the barrier for electrons between insulators was no better than predicting none.", "caveats": ["By our own rule, a cell is partly crystallised if its cations' strongest Bragg peak is over half a perfect crystal's. Glassy ones have 0.15 to 0.4 of it, and some lie between.", "The hybrid's gaps of these glasses can miss those of real films by about 2 eV either way. Silica's is 9.9 eV against a measured 8.9 (Afanas'ev and Stesmans, 2000), and MgO's barriers on GaN are 2.3 eV for holes and 0.1 for electrons, against a measured 1.2 and 2.8 (Supardan and colleagues, 2019)."], "quench_ps": 13.8, "partly_crystallised": false, "density_g_cm3": 6.102, "optical_permittivity_zz": 3.52, "gap_ev": {"r2scan": 4.198, "hse06": 5.213, "dielectric_dependent_pbe0": 6.268, "dielectric_dependent_pbe0_with_vibrations": 5.923}, "cations": {"Ca": {"anions_around": 5.714, "median_bond_angstrom": 2.356}, "Hf": {"anions_around": 5.857, "median_bond_angstrom": 2.082}}, "largest_force_left_ev_angstrom": 0.032, "structure_from_learned_potential": {"lattice_angstrom": [[11.583, 0.0, 0.0], [0.0, 11.583, 0.0], [0.0, 0.0, 11.583]], "sites_fractional": [["Ca", 0.111, 0.5572, 0.6697], ["O", 0.486, 0.5453, 0.773], ["Ca", 0.8691, 0.8187, 0.272], ["Hf", 0.2697, 0.3199, 0.6859], ["Ca", 0.8818, 0.0118, 0.7192], ["Hf", 0.9021, 0.346, 0.7075], ["O", 0.1507, 0.4906, 0.1982], ["Hf", 0.4112, 0.9116, 0.8863], ["Hf", 0.5132, 0.6608, 0.6516], ["O", 0.986, 0.7183, 0.9659], ["Hf", 0.0154, 0.82, 0.5593], ["O", 0.3481, 0.6808, 0.5769], ["O", 0.2423, 0.1878, 0.5711], ["O", 0.7645, 0.891, 0.8579], ["O", 0.0271, 0.7944, 0.3899], ["O", 0.7019, 0.0209, 0.6415], ["O", 0.5249, 0.5476, 0.5122], ["Ca", 0.6833, 0.8451, 0.687], ["O", 0.3468, 0.143, 0.1028], ["O", 0.5607, 0.0619, 0.4348], ["Hf", 0.8225, 0.7794, 0.9709], ["Ca", 0.2973, 0.3073, 0.1899], ["O", 0.6355, 0.4033, 0.0164], ["Ca", 0.8096, 0.3301, 0.9836], ["Ca", 0.1528, 0.0791, 0.7177], ["O", 0.783, 0.2242, 0.3752], ["Hf", 0.6684, 0.0017, 0.9857], ["O", 0.6848, 0.6412, 0.6948], ["O", 0.6828, 0.7636, 0.2876], ["O", 0.4855, 0.8213, 0.7203], ["O", 0.9797, 0.4325, 0.332], ["O", 0.1377, 0.7782, 0.6785], ["Hf", 0.7196, 0.1345, 0.506], ["O", 0.1214, 0.2193, 0.0573], ["Ca", 0.3424, 0.5707, 0.9096], ["O", 0.6492, 0.5009, 0.2744], ["Hf", 0.145, 0.3467, 0.926], ["Hf", 0.0315, 0.3346, 0.1943], ["Ca", 0.1648, 0.056, 0.4339], ["O", 0.0769, 0.3489, 0.6516], ["O", 0.7881, 0.8896, 0.0938], ["O", 0.5854, 0.7785, 0.5042], ["Ca", 0.808, 0.1038, 0.2312], ["Ca", 0.4038, 0.2208, 0.9307], ["O", 0.2932, 0.3889, 0.0102], ["Ca", 0.5673, 0.7498, 0.1319], ["O", 0.7722, 0.6083, 0.4493], ["O", 0.2205, 0.2227, 0.833], ["Ca", 0.1048, 0.3373, 0.4633], ["O", 0.3545, 0.4586, 0.299], ["O", 0.848, 0.1924, 0.6381], ["O", 0.3108, 0.7712, 0.8428], ["O", 0.2774, 0.9448, 0.9961], ["Hf", 0.9743, 0.1207, 0.9752], ["Hf", 0.5477, 0.4417, 0.1518], ["O", 0.9698, 0.6533, 0.2134], ["O", 0.9943, 0.6318, 0.5311], ["O", 0.2371, 0.9883, 0.2698], ["Hf", 0.3447, 0.547, 0.4503], ["Hf", 0.8377, 0.6, 0.6127], ["Hf", 0.3039, 0.8317, 0.6599], ["O", 0.0122, 0.4373, 0.0304], ["O", 0.4988, 0.905, 0.2633], ["O", 0.7753, 0.9738, 0.3784], ["Hf", 0.6167, 0.9038, 0.3855], ["Ca", 0.1345, 0.8376, 0.9119], ["O", 0.8009, 0.1163, 0.929], ["O", 0.2124, 0.6576, 0.0526], ["O", 0.649, 0.0869, 0.1268], ["O", 0.6043, 0.2301, 0.5834], ["O", 0.0361, 0.9898, 0.5779], ["Ca", 0.4921, 0.1039, 0.2308], ["O", 0.7484, 0.3583, 0.8005], ["Ca", 0.3348, 0.8393, 0.3478], ["Ca", 0.6671, 0.1812, 0.7654], ["O", 0.9799, 0.2709, 0.8702], ["Ca", 0.6622, 0.529, 0.8665], ["O", 0.4904, 0.2963, 0.2004], ["Ca", 0.4361, 0.1017, 0.5956], ["O", 0.427, 0.2677, 0.7385], ["O", 0.4426, 0.6617, 0.3159], ["O", 0.0295, 0.0126, 0.8526], ["Hf", 0.0608, 0.6115, 0.3653], ["O", 0.2154, 0.4578, 0.8023], ["O", 0.3485, 0.4165, 0.5651], ["Hf", 0.0524, 0.599, 0.077], ["O", 0.2234, 0.6752, 0.3245], ["O", 0.1721, 0.5169, 0.4703], ["O", 0.9293, 0.5282, 0.7448], ["O", 0.034, 0.0072, 0.0916], ["Hf", 0.6177, 0.6348, 0.3843], ["O", 0.8679, 0.7952, 0.6372], ["O", 0.8246, 0.4279, 0.5738], ["Ca", 0.7932, 0.414, 0.3845], ["O", 0.5438, 0.8689, 0.9877], ["O", 0.2986, 0.9294, 0.5188], ["Ca", 0.5359, 0.393, 0.6362], ["O", 0.3259, 0.9885, 0.7471], ["O", 0.5369, 0.0665, 0.8817], ["O", 0.7115, 0.6612, 0.9991], ["Hf", 0.2065, 0.0484, 0.1172], ["O", 0.9034, 0.2395, 0.1295], ["O", 0.1304, 0.2363, 0.2959], ["Hf", 0.3044, 0.5891, 0.195], ["O", 0.4481, 0.5787, 0.0898]]}, "structure_after_r2scan": {"lattice_angstrom": [[11.419, -0.049, -0.108], [-0.049, 11.695, -0.183], [-0.108, -0.183, 11.41]], "sites_fractional": [["Ca", 0.1187, 0.5452, 0.6649], ["O", 0.4857, 0.5388, 0.763], ["Ca", 0.8785, 0.8276, 0.2638], ["Hf", 0.2722, 0.3089, 0.6781], ["Ca", 0.8789, 0.0159, 0.7338], ["Hf", 0.91, 0.3456, 0.7276], ["O", 0.1371, 0.5103, 0.2053], ["Hf", 0.4051, 0.9165, 0.8963], ["Hf", 0.5159, 0.6545, 0.6477], ["O", 0.9786, 0.7217, 0.9572], ["Hf", 0.0126, 0.8167, 0.5657], ["O", 0.3365, 0.6669, 0.5846], ["O", 0.2487, 0.1658, 0.58], ["O", 0.7582, 0.8916, 0.8531], ["O", 0.0287, 0.7964, 0.3933], ["O", 0.695, 0.0306, 0.6375], ["O", 0.5129, 0.5501, 0.4984], ["Ca", 0.6794, 0.8491, 0.6768], ["O", 0.3516, 0.143, 0.1038], ["O", 0.5701, 0.0656, 0.4358], ["Hf", 0.8143, 0.7764, 0.9619], ["Ca", 0.2932, 0.2975, 0.2155], ["O", 0.5744, 0.3796, 0.9998], ["Ca", 0.7381, 0.2792, 0.0132], ["Ca", 0.1511, 0.0832, 0.737], ["O", 0.8496, 0.2175, 0.3871], ["Hf", 0.6729, 0.0018, 0.9825], ["O", 0.6872, 0.6367, 0.6996], ["O", 0.6954, 0.763, 0.2923], ["O", 0.4852, 0.8158, 0.7158], ["O", 0.949, 0.4493, 0.3184], ["O", 0.1357, 0.7774, 0.6888], ["Hf", 0.7447, 0.1375, 0.5009], ["O", 0.1295, 0.2218, 0.0611], ["Ca", 0.3491, 0.581, 0.9035], ["O", 0.6394, 0.5052, 0.2543], ["Hf", 0.1639, 0.3494, 0.9342], ["Hf", 0.0238, 0.3554, 0.1922], ["Ca", 0.1583, 0.0469, 0.4464], ["O", 0.09, 0.3395, 0.654], ["O", 0.7851, 0.888, 0.089], ["O", 0.5845, 0.7808, 0.4997], ["Ca", 0.8482, 0.1004, 0.2292], ["Ca", 0.4249, 0.2334, 0.9385], ["O", 0.3048, 0.3959, 0.0397], ["Ca", 0.5716, 0.7478, 0.1293], ["O", 0.751, 0.5835, 0.4626], ["O", 0.2478, 0.2284, 0.8383], ["Ca", 0.022, 0.3307, 0.467], ["O", 0.3623, 0.4687, 0.2848], ["O", 0.8561, 0.1917, 0.647], ["O", 0.3168, 0.7716, 0.8477], ["O", 0.2675, 0.9407, 0.0032], ["Hf", 0.9766, 0.1352, 0.981], ["Hf", 0.5143, 0.4374, 0.1525], ["O", 0.9657, 0.6639, 0.2048], ["O", 0.9944, 0.6326, 0.5318], ["O", 0.2414, 0.0024, 0.2755], ["Hf", 0.3266, 0.5425, 0.449], ["Hf", 0.8426, 0.5933, 0.6156], ["Hf", 0.3049, 0.8244, 0.6619], ["O", 0.0269, 0.4402, 0.0203], ["O", 0.5107, 0.9096, 0.2583], ["O", 0.7856, 0.9817, 0.3756], ["Hf", 0.6258, 0.9069, 0.3861], ["Ca", 0.1314, 0.8294, 0.9008], ["O", 0.8036, 0.1142, 0.9162], ["O", 0.2065, 0.6648, 0.0483], ["O", 0.6726, 0.1114, 0.1183], ["O", 0.6528, 0.2733, 0.5309], ["O", 0.0329, 0.9858, 0.5923], ["Ca", 0.507, 0.1052, 0.2301], ["O", 0.7554, 0.3504, 0.8183], ["Ca", 0.3389, 0.8451, 0.3399], ["Ca", 0.6569, 0.1886, 0.7525], ["O", 0.0059, 0.2609, 0.8619], ["Ca", 0.6575, 0.5149, 0.8682], ["O", 0.4953, 0.2938, 0.2279], ["Ca", 0.4295, 0.0772, 0.5978], ["O", 0.4504, 0.2523, 0.7146], ["O", 0.4457, 0.6782, 0.2944], ["O", 0.0334, 0.0097, 0.8713], ["Hf", 0.0554, 0.6097, 0.3582], ["O", 0.2249, 0.4562, 0.8091], ["O", 0.3395, 0.4116, 0.5589], ["Hf", 0.046, 0.6045, 0.067], ["O", 0.2278, 0.6721, 0.3376], ["O", 0.156, 0.5009, 0.4598], ["O", 0.9345, 0.5262, 0.7542], ["O", 0.0189, 0.0334, 0.1205], ["Hf", 0.6127, 0.6363, 0.3741], ["O", 0.8622, 0.7892, 0.6369], ["O", 0.8645, 0.4197, 0.5696], ["Ca", 0.762, 0.3966, 0.3939], ["O", 0.544, 0.8766, 0.994], ["O", 0.3024, 0.9194, 0.5197], ["Ca", 0.5296, 0.3891, 0.6095], ["O", 0.3223, 0.983, 0.7524], ["O", 0.5395, 0.0707, 0.885], ["O", 0.7052, 0.658, 0.9933], ["Hf", 0.2042, 0.0541, 0.1198], ["O", 0.8988, 0.252, 0.1171], ["O", 0.1142, 0.2616, 0.3005], ["Hf", 0.3029, 0.5988, 0.1887], ["O", 0.4443, 0.5901, 0.0808]]}, "run_times": ["r²SCAN and HSE06 on the channel's crystal in our DFT code (4 atoms): 11 s on 16 vCPUs (Intel Xeon).", "melt, quench and vibrations of the glass with PET-MAD, 6 runs (105 atoms): 2,150 to 2,675 s each on 4 vCPUs (AMD EPYC).", "r²SCAN relaxation of the glass in our DFT code, 6 runs (105 atoms): 153 to 1,442 s each on 16 vCPUs (AMD EPYC, Intel Xeon).", "levels of the glass in our DFT code, once with HSE06 and twice with dielectric-dependent PBE0, 6 runs (105 atoms): 426 to 1,017 s each on 16 vCPUs (AMD EPYC, Intel Xeon).", "melt and quench of the insulator on the channel with PET-MAD, 10 runs (287 atoms): 687 to 2,300 s each on 16 vCPUs (AMD EPYC, Intel Xeon).", "r²SCAN relaxation of the stack in our DFT code, 10 runs (377 atoms): 461 to 1,444 s each on 16 vCPUs (AMD EPYC, Intel Xeon)."]}